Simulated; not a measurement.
{"series": "CCHCHCHCCH2CH2CO* + O* → CCHCHCHCCHCH2CO* + OH*, on the clean faces of conductors", "what_changes": "the face", "about": "These values are gathered from the members' own records, and the series may have further members that aren't given here. A pair of members is compared in the methods that have both. The methods disagree on it if two put it in opposite orders, each by more than any stated margin, and it's otherwise too close to tell if one is within that margin. Signs are counted likewise. A percentage is null where the mean size is within the margin. Agreement between methods doesn't show that they're right.", "quantities": [{"quantity": "the reaction's energy, in eV", "methods_and_checks": ["Plane-wave PAW DFT. rev-vdW-DF2 made the structures and vibrations, from starts that learned potentials proposed, and r²SCAN+rVV10, optB88-vdW and RPBE are single points on those structures. optB88-vdW is close kin to rev-vdW-DF2, so their agreement shows little, and RPBE has no dispersion, so it binds large fragments too weakly. A star marks what is adsorbed. Each fragment is alone in its cell on a clean face, where a film that grows is crowded and rough. Energies are electronic, with no zero-point energy unless they say so. Against 9 binding energies of H, O and small molecules on Ru, Rh and Ir, derived from measurements, the mean absolute error was 0.33 eV (29% of the mean size) in rev-vdW-DF2, 0.49 (43%) in r²SCAN+rVV10, 0.33 (29%) in optB88-vdW and 0.29 (25%) in RPBE. In rev-vdW-DF2, all of them were too strong. RPBE's error is mostly that of NH₃ and two alkanes, which it binds too weakly or not at all. In rev-vdW-DF2, 7 differences between them of over 0.2 eV (0.61 on average) were 25% off, and 100% had the right sign. So rev-vdW-DF2 missed our pass mark (0.2 eV and 25%, with differences under 50% off and 85% right in sign). Trends between faces are barely tested. No measured case had a halogen, a precursor or a large ligand, or was on Mo or a compound."], "members": [{"member": "Rh(111)", "rev-vdW-DF2": 0.2, "r²SCAN+rVV10": 0.12, "optB88-vdW": 0.27, "RPBE": 0.43}, {"member": "Rh(211)", "rev-vdW-DF2": -0.55, "r²SCAN+rVV10": -0.64, "optB88-vdW": -0.5, "RPBE": -0.14}], "agreement": {"margin": 0.05, "all methods but RPBE": {"on_each_member's_sign": {"agree": 2, "disagree": 0}, "on_each_pair's_order": {"agree": 1, "disagree": 0}}, "all methods": {"on_each_member's_sign": {"agree": 2, "disagree": 0}, "on_each_pair's_order": {"agree": 1, "disagree": 0}}, "r²SCAN+rVV10 against rev-vdW-DF2": {"on_each_member's_sign": {"agree": 2, "disagree": 0}, "on_each_pair's_order": {"agree": 1, "disagree": 0}, "mean_difference": -0.085, "mean_absolute_difference_as_percent_of_the_mean_size": 22.7, "mean_absolute_difference_in_changes_between_members_as_percent_of_their_mean_size": 1.3}, "optB88-vdW against rev-vdW-DF2": {"on_each_member's_sign": {"agree": 2, "disagree": 0}, "on_each_pair's_order": {"agree": 1, "disagree": 0}, "mean_difference": 0.06, "mean_absolute_difference_as_percent_of_the_mean_size": 16.0, "mean_absolute_difference_in_changes_between_members_as_percent_of_their_mean_size": 2.7}, "RPBE against rev-vdW-DF2": {"on_each_member's_sign": {"agree": 2, "disagree": 0}, "on_each_pair's_order": {"agree": 1, "disagree": 0}, "mean_difference": 0.32, "mean_absolute_difference_as_percent_of_the_mean_size": 85.3, "mean_absolute_difference_in_changes_between_members_as_percent_of_their_mean_size": 24.0}}}, {"quantity": "the barrier, as the rise from the reactants to the highest of them, the top and the products, in eV", "methods_and_checks": ["Plane-wave PAW DFT. rev-vdW-DF2 made the structures and vibrations, from starts that learned potentials proposed, and r²SCAN+rVV10, optB88-vdW and RPBE are single points on those structures. optB88-vdW is close kin to rev-vdW-DF2, so their agreement shows little, and RPBE has no dispersion, so it binds large fragments too weakly. A star marks what is adsorbed. Each fragment is alone in its cell on a clean face, where a film that grows is crowded and rough. Energies are electronic, with no zero-point energy unless they say so. Against 15 barriers of small molecules on Ru, Rh, Ir and NiAl, derived from measurements (three are those of functionals that match molecular beams, one of them RPBE), the mean absolute error was 0.41 eV (46% of the mean size) in rev-vdW-DF2, 0.50 (55%) in r²SCAN+rVV10, 0.35 (39%) in optB88-vdW and 0.16 (18%) in RPBE. On average rev-vdW-DF2 put the 7 from the gas 0.56 eV (77%) too low, the 5 splittings on the surface 0.29 eV (31%) too low and the 3 recombinations 0.28 eV (22%) too high. In rev-vdW-DF2, 29 differences between them of over 0.2 eV (0.87 on average) were 58% off, and 86% had the right sign. So rev-vdW-DF2 missed our pass mark (0.2 eV and 25%, with differences under 50% off and 85% right in sign). RPBE met it. Trends between faces are barely tested. No measured case had a halogen, a precursor or a large ligand, or was on Mo or a silicide."], "members": [{"member": "Rh(111)", "rev-vdW-DF2": 1.21, "r²SCAN+rVV10": 1.31, "optB88-vdW": 1.26, "RPBE": 1.32}, {"member": "Rh(211)", "rev-vdW-DF2": 1.24, "r²SCAN+rVV10": 1.22, "optB88-vdW": 1.38, "RPBE": 1.82}], "agreement": {"margin": 0.05, "all methods but RPBE": {"on_each_member's_sign": {"agree": 2, "disagree": 0}, "on_each_pair's_order": {"agree": 0, "disagree": 1}}, "all methods": {"on_each_member's_sign": {"agree": 2, "disagree": 0}, "on_each_pair's_order": {"agree": 0, "disagree": 1}}, "r²SCAN+rVV10 against rev-vdW-DF2": {"on_each_member's_sign": {"agree": 2, "disagree": 0}, "on_each_pair's_order": {"agree": 0, "disagree": 0, "too_close_to_tell": 1}, "mean_difference": 0.04, "mean_absolute_difference_as_percent_of_the_mean_size": 4.9, "mean_absolute_difference_in_changes_between_members_as_percent_of_their_mean_size": null}, "optB88-vdW against rev-vdW-DF2": {"on_each_member's_sign": {"agree": 2, "disagree": 0}, "on_each_pair's_order": {"agree": 0, "disagree": 0, "too_close_to_tell": 1}, "mean_difference": 0.095, "mean_absolute_difference_as_percent_of_the_mean_size": 7.8, "mean_absolute_difference_in_changes_between_members_as_percent_of_their_mean_size": null}, "RPBE against rev-vdW-DF2": {"on_each_member's_sign": {"agree": 2, "disagree": 0}, "on_each_pair's_order": {"agree": 0, "disagree": 0, "too_close_to_tell": 1}, "mean_difference": 0.345, "mean_absolute_difference_as_percent_of_the_mean_size": 28.2, "mean_absolute_difference_in_changes_between_members_as_percent_of_their_mean_size": null}}}]}